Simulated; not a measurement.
{"formula": "Nb12MoIn3", "space_group": "Pmmm", "property": "Bader charges", "method": {"name": "r²SCAN, with Bader's analysis of the density", "program": "our DFT code", "known_error": "In our tests on over 100 crystals, our DFT code's and VASP's mean charges of an element differed by 0.01 e in the median, and by about 0.3 e at most, in perchlorates, where our DFT code's match a calculation with all the electrons."}, "notes": ["Sites are numbered by element in the order of the structure's list, and are given only where an element's atoms differ by 0.05 e or more.", "A Bader charge is not an oxidation state: in a salt it's usually smaller, and in an alloy it also counts how the atoms share the space.", "Our own script averages the atoms' charges, and gives any maximum of the density on a bond between two like atoms of a non-metal or metalloid to those atoms.", "Electrons between the atoms, as in an electride, count as an atom's unless the density has a maximum there."], "structure": {"cell": {"a": 5.267, "b": 5.3, "c": 10.554}, "sites": [["Nb", "2i", 0.2593, 0, 0], ["Nb", "2j", 0.2506, 0, 0.5], ["Nb", "2r", 0, 0.5, 0.1181], ["Nb", "2r", 0, 0.5, 0.3719], ["Nb", "4v", 0.5, 0.2583, 0.2433], ["Mo", "1f", 0.5, 0.5, 0], ["In", "1h", 0.5, 0.5, 0.5], ["In", "2q", 0, 0, 0.2494]], "relaxed_in": "r²SCAN", "starting_structure": "a calculated one from the Alexandria database"}, "values": {"mean_charges_e": {"Nb": 0.29, "Mo": -0.92, "In": -0.85}, "charges_of_unlike_sites_e": {"Nb1": 0.3, "Nb2": 0.27, "Nb3": 0.32, "Nb4": 0.27, "Nb5": 0.28, "In1": -0.79, "In2": -0.87}, "mean_basin_volumes_Å3": {"Nb": 17.6, "Mo": 20.4, "In": 21.0}}, "ground_state": {"method": "r²SCAN", "program": "our DFT code", "energy_above_hull_meV_per_atom": 14, "magnetic_order": "none"}, "run_times": {"this_property": ["Our DFT code, r²SCAN single point with Bader charges (16 atoms, 294 k-points): 29 s on 16 vCPUs (AMD EPYC)."]}}